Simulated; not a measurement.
{"formula": "Cd2BeO3", "space_group": "Cmc2_1", "property": "surface energy and band edges", "of": {"face": "(1 0 0)", "terminations": ["BeO, with O at 1.38 Å beneath it as cut", "O, with Cd at 0.19 Å beneath it as cut"]}, "method": {"name": "r²SCAN on a slab, with HSE06 for the band edges that are marked so", "program": "dft", "known_error": "In our tests on ten faces, ionisation energies were on average 0.4 eV off in HSE06 and 0.8 in r²SCAN, and up to 1.1 and 1.7 too low (MgO), and seven faces' affinities 0.3 and 0.4 eV off on average, and up to 0.9 and 1.2; the surface energy is untested."}, "notes": ["The cut breaks 7.0 Be–O (1.67 Å) and 7.0 Cd–O (2.18 Å) bonds per nm², for the two new faces together.", "The slab's two sides differ, so its energy and stress are their means, and any pair of numbers is in the order of the terminations.", "The slab is bare and stoichiometric. A learned potential (PET-OMat) chose its cut and starting positions, from which r²SCAN relaxed it, with its middle held. A reconstruction may have been missed.", "The remaining notes are on the crystal's structure and ground state.", "The gap of an oxide of Zn, Cd, In or tetravalent Sn in r²SCAN is often half the real one."], "structure": {"cell": {"a": 10.066, "b": 5.78, "c": 4.972}, "sites": [["Cd", "8b", 0.1554, 0.186, 0], ["Be", "4a", 0, 0.3484, 0.4795], ["O", "4a", 0, 0.4127, 0.1562], ["O", "8b", 0.1367, 0.1936, 0.5453]], "relaxed_in": "r²SCAN", "starting_structure": "a calculated one from the Alexandria database", "slab": {"atoms": 48, "thickness_A": 20.1, "surface_cell": {"a": 4.97, "b": 5.78, "gamma": 90.0}}}, "values": {"mean_surface_energy_J_per_m2": 0.98, "ionisation_energy_eV": [6.8, 5.74], "electron_affinity_eV": [5.61, 4.55], "ionisation_energy_hse06_eV": [7.52, 6.27], "electron_affinity_hse06_eV": [5.37, 4.13], "mean_tensile_surface_stress_averaged_over_directions_N_per_m": -0.2, "outer_atoms_move_out_from_slab_middle_A": [{"Be": -0.39, "O": -0.13}, {"O": -0.03}]}, "ground_state": {"method": "r²SCAN", "program": "dft", "energy_above_hull_meV_per_atom": 82, "magnetic_order": "none"}, "run_times": {"this_property": ["The learned potential PET-OMat, first guess at the structure, which DFT may not use (12 atoms): 9 s on 4 vCPUs (AMD EPYC).", "The learned potential PET-OMat, screening and relaxations of candidate slabs, 3 runs (at most 128 atoms): from 61 s (1 face) to 6.8 min (13 faces) on 16 vCPUs, summing to 9.4 min.", "r²SCAN relaxation in a fixed cell, 8 runs (cell with vacuum): from 11 s (36 atoms, 12 k-points, 4 steps) to 1.7 min (144 atoms, 4 k-points, 6 steps) on 16 vCPUs (AMD EPYC), summing to 4.9 min.", "r²SCAN single point, 11 runs (cell with vacuum): from 15 s (36 atoms, 20 k-points) to 1.9 min (144 atoms, 6 k-points) on 16 vCPUs (AMD EPYC), summing to 6.3 min.", "r²SCAN single point, 6 runs: from 12 s (12 atoms, 100 k-points) to 32 s (36 atoms, 9 k-points, cell with vacuum) on 4 vCPUs (AMD EPYC), summing to 2.2 min.", "r²SCAN single point with band energies, 4 runs (cell with vacuum): from 49 s (48 atoms, 20 k-points, bands at 28 k-points) to 3.9 min (144 atoms, 6 k-points, bands at 14 k-points) on 16 vCPUs (AMD EPYC), summing to 6.7 min.", "r²SCAN single point with band energies, 2 runs (12 atoms, bands at 1 k-point): 8 s (48 k-points) and 13 s (150 k-points) on 4 vCPUs (AMD EPYC).", "HSE06 single point with band energies (12 atoms, 150 k-points, bands at 3 k-points): 26 s on 16 vCPUs (AMD EPYC).", "HSE06 single point, 4 runs (cell with vacuum): from 42 s (36 atoms, 9 k-points) to 3.6 min (96 atoms, 4 k-points) on 16 vCPUs (AMD EPYC), summing to 5.8 min.", "Together these used 9.1 vCPU-hours.", "These runs were for 4 cuts of its faces together."]}}